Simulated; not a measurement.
{"formula": "Cu(HSeO3)2·2H2O", "space_group": "P2_1/c", "property": "lattice thermal conductivity", "of": {"temperature_K": 300}, "method": {"name": "the phonons' Boltzmann equation with three-phonon, four-phonon and isotope scattering but none by spins, and wave-like tunnelling between branches, on forces from r²SCAN+rVV10", "program": "The DFT code, phono3py 4.13 and FourPhonon 1.3, with our own scripts for the force constants", "known_error": "In our tests near 300 K, some in PBEsol, crystals that were too anharmonic for this method or had imaginary modes came out at 0.3 to 4 times the measured value."}, "notes": ["The crystal is taken as perfectly ordered, and any mixing of its elements on one kind of site, as in a solid solution, would usually lower the conductivity, and greatly if their masses differ widely.", "The forces are those of the antiferromagnetic state that was calculated, at 0 K. Heat that the spins carry is left out, and so is their scattering of phonons. That scattering would lower the lattice's part, above all where the spins are disordered. In our test at 300 K, MnF₂, MnO and MnTe, and NiO and Fe₂O₃ with a U, came out at 0.7 to 1.4 times their measured conductivities, but Cr₂O₃ at 3.4 times.", "An element's sites are numbered in the order in which the structure lists them.", "Wavevectors q are in the reciprocal axes of the conventional cell.", "The remaining notes are on the crystal's structure and ground state.", "Without a U, the gap in r²SCAN+rVV10 of a compound with moments on an open d shell can be several times too narrow.", "r²SCAN+rVV10 can choose the wrong magnetic order, or give one to a crystal that really has none."], "caution": "Some of these results are doubtful; see the notes after them.", "values": {"conductivity_W_per_m_K": null}, "structure": {"cell": {"a": 6.176, "b": 6.095, "c": 9.068, "beta": 91.03}, "sites": [["Cu", "2a", 0, 0, 0], ["H", "4e", 0.2288, 0.0397, 0.4651], ["H", "4e", 0.3533, 0.199, 0.5719], ["H", "4e", 0.4109, 0.2309, 0.8375], ["Se", "4e", 0.2389, 0.7263, 0.2413], ["O", "4e", 0.1045, 0.5399, 0.6996], ["O", "4e", 0.208, 0.7215, 0.4264], ["O", "4e", 0.2753, 0.1917, 0.477], ["O", "4e", 0.5085, 0.668, 0.7488]], "relaxed_in": "r²SCAN+rVV10", "starting_structure": "a calculated one from the Materials Project"}, "ground_state": {"method": "r²SCAN+rVV10", "program": "dft", "energy_above_hull_meV_per_atom": 0, "magnetic_order": "antiferromagnetic"}, "notes_on_the_results": {"notes": ["The conductivity isn't settled, since the calculation gives its phonons a mean width of 9.9% of their frequencies, which is too wide for the method, whose limit is 8%. That width may be the method's error, since the crystal has stiff bonds, with phonons up to 3586 cm⁻¹, and where such bonds swing, as in a molecular ion, this method can overstate four-phonon scattering. Without four-phonon scattering, whose calculated rates are unsure once they are so high, the mean width would be 3.3%. The fitted force constants give no imaginary phonon.", "Much of the heat would pass by tunnelling between modes, which this method overestimates in a crystal of weakly bound layers, chains or molecules. The solution itself came to 1.76 W/(m K), as a mean over directions. That and the figures below may be far off, and count as no values. In our tests, crystals that were too anharmonic mostly came out at 0.4 to 0.9 times their measured conductivities, but CuI at 4 times. The force constants were fitted to the forces in 70 randomly displaced supercells, with Born charges found by perturbation theory with PBEsol+U, on the crystal as relaxed in that, with a U of 7 eV on Cu.", "By direction, the solution came to 1.35 W/(m K) along a, 1.80 along b and 2.11 along c, and its principal values are 1.31, 1.80 and 2.15. The lowest lies 12° from a. The lowest isn't settled, since much of it is tunnelling between modes, which this method overestimates across weakly bound layers or chains.", "The heat capacity is 2.42 MJ/(m³ K). In displacements as large as classical thermal motion's, the cubic forces are 18% of the harmonic ones. The strongest bonds set that figure, which says little of a loosely held atom. Over all the modes, most of which carry little heat, the phonons' widths are on average 9.9% of their frequencies, and would be 3.3% without four-phonon scattering. Four-phonon collisions make 20% of the scattering of those that carry the heat.", "Half of the heat is carried by phonons below 42 cm⁻¹, and nine tenths below 182, in a spectrum that reaches 3586 and whose widest gap runs from 1638 to 2871. Half is carried by free paths of over 11 nm, in modes that hold 0.72% of the heat capacity. Half is carried by phonons that are faster than 2.0 km/s, and half by those that live longer than 5.8 ps. These medians follow whichever modes still carry the heat, so more scattering can raise them.", "By frequency, in steps of 50 cm⁻¹ from zero, the shares of the heat are 64, 18, 6, 3, 4 and 1%, with 4% above 300. By branch, counted from the lowest at each wavevector, the first 6 carry 22, 28, 21, 3, 4 and 2%, and the other 96 together 20%.", "These are the 8 modes with the largest shares of the heat on this mesh of 175 wavevectors, each with its number of equivalent wavevectors, its frequency, speed and lifetime, and their joint share: branch 3 at q = (0, 0, 1/5), ×2, 33 cm⁻¹, 4.4 km/s, 11 ps, 4.3%; branch 2 at q = (0, 0, 1/5), ×2, 17 cm⁻¹, 2.3 km/s, 34 ps, 3.8%; branch 2 at q = (0, 1/7, 0), ×2, 21 cm⁻¹, 2.7 km/s, 21 ps, 3.5%; branch 3 at q = (0, 1/7, 1/5), ×4, 43 cm⁻¹, 3.5 km/s, 6.8 ps, 3.3%; branch 2 at q = (0, 1/7, 1/5), ×4, 26 cm⁻¹, 2.5 km/s, 11 ps, 2.8%; branch 1 at q = (0, 0, 1/5), ×2, 16 cm⁻¹, 2.2 km/s, 26 ps, 2.6%; branch 3 at q = (1/5, 0, 0), ×2, 38 cm⁻¹, 3.3 km/s, 7.0 ps, 2.6%; branch 2 at q = (1/5, 1/7, 0), ×4, 31 cm⁻¹, 2.2 km/s, 9.0 ps, 2.3%. The modes nearest Γ also stand for the longer waves that the mesh misses, so their shares, and those of the lowest frequencies, depend on the mesh. The four-phonon rates are sampled at random, so the lifetime and share of a mode that is scattered mostly that way can be far off.", "It would be 16% higher without four-phonon scattering, the same with one isotope of each element, and the same by relaxation times, which treat every collision as resisting the flow. Tunnelling between modes gives 45% of it, or 0.79 W/(m K), which is left out of the shares of the heat above. Our own correction for the longest sound waves, which phono3py's mesh samples poorly, gives 10% of the conductivity. In grains of 100 nm, whose walls scatter every phonon, it is 1.60 W/(m K), or 91% as much. That includes 0.79 W/(m K) of tunnelling, which was calculated again with the walls' scattering added to the modes' widths. Of the heat in those grains, tunnelling aside, half is carried below 45 cm⁻¹ and nine tenths below 206, and the lowest three branches carry 66%. Tunnelling isn't calculated again for the mean values without four-phonon scattering and with one isotope of each element, but is held at 0.79 W/(m K).", "By the fitted force constants, the lowest optical mode at Γ is 81 cm⁻¹, with 52% of its kinetic energy on Cu and 38% on O (19% on O4); and the lowest mode of the waves that double the cell, at q = (0, 0, 1/2), is 34 cm⁻¹, with 51% of its kinetic energy on Se, 35% on O (12% on O4) and 13% on Cu. Under 40 cm⁻¹ the fit can be off by tens of cm⁻¹, and can hide a weak instability. A mode can be low because its atoms are heavy, so these shares needn't show which atom is held most loosely.", "At 300 K its phonons are strongly damped. Heat then also shifts their frequencies, which is left out, and can change the value by a third or more. The widths and the four-phonon share may be too high, and the conductivity too low, since the crystal has stiff bonds, with phonons up to 3586 cm⁻¹, and where such bonds swing, as in a molecular ion, this method can overstate four-phonon scattering. Hydrogen's zero-point motion is large, and its effect on the force constants is left out. In our test, r²SCAN gave LiH 1.5 times its measured conductivity, and NaH 3 times a pressed pellet's.", "A separate calculation of its harmonic spectrum, by frozen waves, found no imaginary mode at its own wavevectors."]}, "run_times": {"this_property": ["Drawing of randomly displaced supercells: 4 s on 4 vCPUs (Intel Xeon).", "r²SCAN+rVV10 single point, 74 runs (spin-polarised): from 24 s (136 atoms, 4 k-points) to 3.4 min (170 atoms, 12 k-points) on 16 vCPUs (Intel Xeon), summing to 89 min.", "PBEsol+U single point, 2 runs (34 atoms, 24 k-points, spin-polarised): 9 to 15 s each on 16 vCPUs (Intel Xeon).", "PBEsol+U search for the lowest filling of the orbitals (34 atoms, 8 k-points, spin-polarised, light settings): 36 s on 4 vCPUs (Intel Xeon).", "PBEsol+U relaxation, 2 runs (34 atoms, spin-polarised): 37 s (24 k-points, 12 steps) and 48 s (120 k-points, 2 steps) on 16 vCPUs (Intel Xeon).", "PBEsol+U single point with band energies, 2 runs (34 atoms, 120 k-points, spin-polarised): 54 s (bands at 67 k-points) and 65 s (bands at 126 k-points) on 16 vCPUs (Intel Xeon).", "PBEsol+U DFPT permittivity and Born charges with their ground state (34 atoms, 48 k-points, further k-points of its own for the field's response, spin-polarised): 1.7 min on 16 vCPUs (Intel Xeon).", "phono3py and FourPhonon, phonon Boltzmann transport with three-phonon scattering and randomly sampled four-phonon processes, after a fit of force constants to given forces (34 atoms, 175 three-phonon q-points): 14 min on 16 vCPUs (AMD EPYC).", "Together these used 29 vCPU-hours."]}}